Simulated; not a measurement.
{"film": "amorphous In–Ga–Zn oxide (In:Ga:Zn = 1:3:6)", "defect": "one added F", "series": "Added F atoms in amorphous In–Ga–Zn oxide (In:Ga:Zn = 1:3:6), from site to site", "method": "Plane-wave PAW DFT in our DFT code, at the one k-point (¼, ¼, ¼) and at the film's own fixed lattice. r²SCAN found the structures, with the middle of a smooth cutoff at 330 eV in the searches and then at 540 eV. HSE06, DD-PBE0 and HISS are single points at those structures, at 510 eV. DD-PBE0 has 1/ε∞ = 0.288 of exact exchange, by the film's calculated ε∞, and HISS is a double range-separated hybrid. An even number of electrons was relaxed without spin, and then tested for a lower magnetic state in r²SCAN, but not in the hybrids. \"HSE06, relaxed\" is no single point, but has each structure converged again in HSE06. At each charge DFT relaxed starting structures about the site. Where a first round of those gave a form of the wanted sort, with an even number of electrons, a learned potential proposed more. The lowest form of that sort was taken, which needn't be the lowest in the cell. Where hops were searched, it then settled, step by step, into any lower minimum that it reaches with its charge kept, either over less than 0.2 eV or, if that minimum is no hop away, by a way no higher than its lowest hop. The film wasn't annealed about it. Only the ion F⁻ was searched, between the film's atoms or in the place of an O that it pushes out. The first starts lay within about 3.5 Å of the chosen O, and were followed wherever they relaxed to. A formation energy has the Fermi level at the same method's conduction edge, counts F from ½F₂ at rest, and has Kumagai and Oba's correction for a charge's images. The edges are from a 2×2×2 mesh through Γ. Electrons that spread over more than a quarter of the atoms are the band's, and give no value. Atoms' charges and spins, lengths and harmonic wavenumbers are r²SCAN's, the last with all but the defect's own atoms held. A free energy adds the ideal gases, those atoms' modes and an O₂'s spin states, less the chosen O's three modes for each O of the film that those atoms include or replace, and no other change in the film's vibrations or edges. To see whether the glass itself had relaxed, each of r²SCAN's forms was undone and relaxed, which can miss a gain. A form one hop away wasn't, and may include one. It's the end of a hop that was recorded, and others may end lower. In, Ga and Zn count as bonded to O, F or N within 2.65, 2.35 and 2.5 Å, and to Cl within 0.35 more. Two anions are bonded within 2.1 Å, or 2.3 with Cl. A metal's count of O leaves out an added O₂. Its bond to O is broken or made if it passes that length by 0.15 Å on both sides. Coordinates are in Å from the middle of the defect's anions, or from the O that has most of a lone hole, as are a form's distances to the chosen site and to other forms. The film's change leaves out any atom that is added or taken out, with its bonds.", "film's_making": "The film is modelled by 8 cubic, periodic and stoichiometric cells of 154 atoms, with no surface and no hydrogen of their own. A learned potential cooled each from a melt, at 10 K/ps from 1,900 to 700 K, at no pressure. r²SCAN relaxed the cells to zero pressure, though a cube keeps a shear stress of about 1 GPa, and aged them: it put a vacancy (neutral, and +2) or a proton at each O, or a hydride beside each metal atom, relaxed, undid that and relaxed again, and kept any form that was over 0.04 eV lower with no O–O or metal–metal bond. A wider search can still find lower ones. A sputtered or ALD film isn't made so, and its structure may differ.", "known_errors": "At 30 sites of ten such defects in three compositions, r²SCAN's search was repeated with up to twice the starts and other random shakes. Of their 55 forms, 51 kept their energy within 0.05 eV. The other four differed by 0.3 to 0.5 eV (20 to 35% of r²SCAN's mean gap), two each way, so a search can miss a lower form. In cells four times as large, relaxed again in r²SCAN at the lower cutoff and with no new search, 55 formation energies moved by 0.13 eV, and 39 levels by 0.12 (root mean squares; both about 9% of that gap). Those of charged added O, of two holes and of two trapped electrons moved by up to 0.5. At the same structures, 16 r²SCAN levels differed in VASP by 0.04 eV, and 47 formation energies by 0.08 (root mean squares; 3 and 6% of that gap).", "lab_check": "No energy or level of this defect in an amorphous film was compared with a measurement, so those and their trends with composition are unchecked. In crystals, the enthalpies of making ZnF₂ and GaF₃ from their metals' oxides and F₂, with O₂ given off, were compared with measured ones, at 298 K and with r²SCAN's harmonic modes. HSE06's were 2.5% off (0.05 eV for each F; a root mean square), within our bar of 0.2 eV, r²SCAN's and DD-PBE0's 3%, and HISS's 6%. HSE06's gap of amorphous InGaZnO₄ is 21% under measured ones, and DD-PBE0's and HISS's are 8 to 9% over.", "cell": {"atoms": "In7 Ga21 Zn42 O84", "side_Å": 12.53, "film's_density_g/cm³": 5.44}, "site": "cell 3, site 112, an O that was chosen at random, apart from its cell's others", "cell's_gap_eV": {"r²SCAN": 1.51, "HSE06": 2.72, "DD-PBE0": 3.8, "HISS": 3.64, "HSE06, relaxed": 2.77}, "calculated_static_permittivity_in_the_correction": 11.7, "charges": [{"charge": "−1", "starting_structures": "54", "it_is": "a fluoride ion", "its_anions": [{"atom": "F", "its_metals_(and_how_many_O_each_has)": "Ga at 1.99 Å (4 O), Zn at 2.18 Å (4 O)", "Bader_charge_e": -0.82}], "from_the_chosen_site_Å": 7.11, "film's_change": {"furthest_move": "O by 0.72 Å", "move_over_0.5_Å": "1 O", "bonds_broken": "1 Zn–O"}, "atoms_within_3.5_Å_xyz": "F 0.00 0.00 0.00; Ga -0.92 0.88 1.53; Zn -0.22 -0.19 -2.16; Zn -1.90 -1.66 -0.04; Ga 0.72 -1.69 1.73; O -0.18 2.44 0.96; O 0.08 -0.25 2.65; O 1.74 -0.13 -2.08; Zn 2.70 -0.12 -0.42; O -2.53 -0.06 1.06; O -0.32 -2.67 0.61; O -1.80 -1.19 -1.85; O 2.44 -1.39 1.04; Ga 1.43 2.86 0.17; O 2.83 1.68 0.35", "its_own_atoms'_wavenumbers_cm⁻¹": [377, 230, 203], "formation_energy_eV": {"r²SCAN": -3.52, "HSE06": -3.53, "DD-PBE0": -4.04, "HISS": -4.12, "HSE06, relaxed": -3.55}, "of_which_the_images'_correction_in_r²SCAN_eV": 0.12, "to_add_for_a_free_energy_eV": {"against": "1 bar of F₂", "100 °C": 0.32, "250 °C": 0.44}}], "note_on_the_runs": "A run of rough relaxations has up to four, with the time of all and the steps of the longest.", "run_times": ["rough r²SCAN relaxations of a search, in our DFT code, 16 runs (154 to 155 atoms): 85 to 1,040 s each on 4 vCPUs (AMD EPYC, Intel Xeon).", "relaxations with a learned potential, and not DFT (155 atoms): 6 s on one shared H100.", "r²SCAN relaxation and single point, in our DFT code (155 atoms): 206 s on 8 vCPUs (AMD EPYC 9755).", "single points in HSE06, DD-PBE0, HISS, with the search for lower states, in our DFT code (155 atoms): 38 s on one H100.", "HSE06 relaxation and single point, in our DFT code (155 atoms): 21 s on one H100.", "r²SCAN force constants by finite differences, in our DFT code, 2 runs (154 to 155 atoms): 240 to 306 s each on 8 vCPUs (AMD EPYC, AMD EPYC 9755).", "the molecule F₂ in each method, with its modes, in our DFT code (2 atoms): 238 s on 8 vCPUs (AMD EPYC 9755).", "rough r²SCAN relaxations of a search, in our DFT code (154 atoms): 47 s on 8 vCPUs (AMD EPYC).", "r²SCAN relaxation and single point, in our DFT code (154 atoms): 11 s on one H200.", "single points in HSE06, DD-PBE0, HISS, with the search for lower states, in our DFT code (154 atoms): 47 s on one H200.", "HSE06 relaxation and single point, in our DFT code (154 atoms): 19 s on one H200.", "single points in r²SCAN, HSE06, DD-PBE0, HISS, with the search for lower states, in our DFT code (154 atoms): 92 s on one H200.", "single points in HSE06, with the search for lower states, in our DFT code (154 atoms): 34 s on one H200."]}